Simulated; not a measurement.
{"formula": "IrGa3", "space_group": "P4_2/mnm", "property": "Seebeck coefficient against doping and temperature", "of": {"carriers": "holes"}, "method": {"name": "Boltzmann equation at a constant relaxation time, on r²SCAN's bands with spin–orbit coupling", "program": "The DFT code and BoltzTraP2 26.3.1", "known_error": "In our tests on six undoped semimetals at 300 K, it had the wrong sign in four, and missed the measured coefficients by 9 to 177 μV/K. In later tests with the DFT code on ScAs and WSi₂, whose bands overlap by over 1 eV, it had the right signs, and missed their small coefficients by up to 7 μV/K. In our tests on 18 doped crystals with gaps under 1 eV in r²SCAN, it missed 76 measured coefficients by 24 μV/K in the median, and nine in ten by under 100."}, "notes": ["BoltzTraP2 interpolated the bands from 225 k-points that symmetry leaves distinct, and misses further points near the edges by about 1 meV.", "Each mass is that of one parabolic band with as many holes and the same conductivity or Seebeck coefficient. Those are of the holes alone, and count the undoped crystal's own among them.", "The values without an axis are for grains of all orientations side by side.", "While one sign of carrier conducts, the coefficient depends on how the relaxation time changes with energy, and not on its length. The second set of values has scattering in proportion to the density of states, which in doped crystals missed measurements by more, nearly always falling short, and sometimes had the wrong sign.", "Doping only moves the Fermi level in the static crystal's bands, which is crude at 10²¹ per cm³. Phonon drag and polarons are left out, and whether the crystal can be so doped or so heated isn't calculated.", "The remaining notes are on the crystal's structure and ground state.", "In an intermetallic compound, boride, carbide or silicide of a transition metal, the gap in r²SCAN can be too wide as well as too narrow.", "With spin–orbit coupling a gap in r²SCAN is usually too narrow, so it needn't be nearer the real one than the gap without."], "caution": "Some of these results are doubtful; see the notes after them.", "values": {"net_doping_per_cm3": [1e+18, 1e+19, 1e+20, 1e+21], "seebeck_coefficient_microvolt_per_K": {"300 K": [33, 89, 213, 87], "600 K": [11, 26, 136, 130], "900 K": [-37, -32, 24, 134]}, "seebeck_coefficient_with_scattering_by_density_of_states_microvolt_per_K": {"300 K": [-77, -85, -66, 51], "600 K": [-58, -60, -73, 21], "900 K": [-57, -57, -62, -33]}, "seebeck_coefficient_by_axis_microvolt_per_K": {"a": {"300 K": [-77, -52, 155, 93], "600 K": [-88, -81, 6, 134], "900 K": [-128, -125, -90, 114]}, "c": {"300 K": [148, 203, 229, 86], "600 K": [102, 118, 204, 129], "900 K": [45, 51, 106, 140]}}, "conductivity_over_relaxation_time_1e18_per_ohm_m_s": {"300 K": [1.3, 1.3, 3.2, 25], "600 K": [4.0, 4.0, 4.6, 22], "900 K": [8.2, 8.1, 8.0, 19]}, "conductivity_over_relaxation_time_by_axis_1e18_per_ohm_m_s": {"a": {"300 K": [0.98, 0.87, 1.1, 7.6], "600 K": [2.8, 2.8, 2.4, 7.0], "900 K": [5.8, 5.7, 5.0, 6.8]}, "c": {"300 K": [1.9, 2.2, 7.5, 59], "600 K": [6.2, 6.4, 9.1, 51], "900 K": [13, 13, 14, 42]}}, "undoped_seebeck_coefficient_microvolt_per_K": {"300 K": 27, "600 K": 10, "900 K": -38}, "undoped_seebeck_coefficient_with_scattering_by_density_of_states_microvolt_per_K": {"300 K": -76, "600 K": -58, "900 K": -57}, "undoped_seebeck_coefficient_by_axis_microvolt_per_K": {"a": {"300 K": -79, "600 K": -89, "900 K": -128}, "c": {"300 K": 140, "600 K": 100, "900 K": 44}}, "undoped_conductivity_over_relaxation_time_1e18_per_ohm_m_s": {"300 K": 1.3, "600 K": 4.0, "900 K": 8.2}, "undoped_conductivity_over_relaxation_time_by_axis_1e18_per_ohm_m_s": {"a": {"300 K": 1.0, "600 K": 2.9, "900 K": 5.8}, "c": {"300 K": 1.9, "600 K": 6.2, "900 K": 13}}, "undoped_carriers_of_each_sign_per_cm3": {"300 K": 1.3e+19, "600 K": 5.4e+19, "900 K": 1.3e+20}, "fermi_level_below_the_valence_band_top_eV": {"300 K": [-0.06, -0.05, 0.0, 0.1], "600 K": [-0.11, -0.1, -0.06, 0.08], "900 K": [-0.14, -0.14, -0.11, 0.04]}, "conductivity_mass_in_electron_masses": {"300 K": [0.92, 0.92, 0.95, 1.1], "600 K": [1.1, 1.2, 1.2, 1.3], "900 K": [1.4, 1.4, 1.5, 1.6]}, "seebeck_mass_in_electron_masses": {"300 K": [3.0, 3.0, 3.0, 3.1], "600 K": [2.8, 2.8, 2.8, 2.6], "900 K": [2.5, 2.5, 2.4, 2.2]}, "highest_power_factor_over_relaxation_time_1e10_W_per_m_K2_s": {"300 K": 22, "600 K": 37, "900 K": 33}, "doping_at_that_power_factor_per_cm3": {"300 K": 4e+20, "600 K": 7e+20, "900 K": 1e+21}, "seebeck_coefficient_at_that_power_factor_microvolt_per_K": {"300 K": 140, "600 K": 150, "900 K": 134}, "gap_of_these_bands_eV": 0.01}, "structure": {"cell": {"a": 6.519, "c": 6.61}, "sites": [["Ir", "4f", 0.1603, 0.1603, 0], ["Ga", "4c", 0, 0.5, 0], ["Ga", "8j", 0.3623, 0.3623, 0.2414]], "relaxed_in": "r²SCAN", "starting_structure": "a calculated one from the Materials Project"}, "ground_state": {"method": "r²SCAN", "program": "dft", "energy_above_hull_meV_per_atom": 31, "magnetic_order": "none"}, "notes_on_the_results": {"notes": ["The undoped crystal's own electrons and holes change the coefficient by 10 μV/K or more up to 10²⁰ per cm³ at 300 K, up to 10²⁰ at 600 K and up to 10²¹ at 900 K, and the second set's often at heavier doping and lower temperature too. Those values, of which some even have their sign reversed, hang on the gap, and on giving electrons and holes the same relaxation time. HSE06 gives these bands no gap.", "The bands have a gap of 0.01 eV, against a gap of 0.19 eV without spin–orbit coupling. A narrow gap or an overlap can change much with the method, and these results with it.", "Within 0.3 eV of their top, the valence bands have maxima at R (2 valleys) and at Γ (one valley, 0.04 eV lower). Valleys with a barrier of under 15 meV between them count as one.", "The undoped values hang on the gap, and the coefficient above all on the assumption that electrons and holes have the same relaxation time. At 300 and 600 K the two sets disagree even in its sign, so the bands alone don't settle it.", "The highest power factor is sought among the dopings of 10¹⁷ to 10²¹ per cm³ that give the coefficient the carriers' own sign, and leave the Fermi level within 0.5 eV of the gap. At 900 K it is still rising at one of those limits.", "The remaining notes are on the crystal's structure and ground state.", "Another structure of this formula, one built by analogy with a form of IrIn₃, in space group Pnma, lies 23 meV per atom below the crystal.", "Spin–orbit coupling takes the ground state's density of states at the Fermi level from 0.00 to 0.03 per eV per atom."]}, "run_times": {"this_property": ["r²SCAN+SOC single point with band energies, 3 runs (16 atoms, 5×5×5 k-mesh): from 25 s (bands at 24 k-points) to 69 s (bands at 99 k-points) on 16 vCPUs (AMD EPYC), summing to 2.6 min.", "BoltzTraP2, band interpolation and Boltzmann transport (16 atoms, 11 bands, 225 irreducible k-points): 3 s on 4 vCPUs (Intel Xeon).", "BoltzTraP2, band interpolation and search for valleys (16 atoms, 11 bands, 225 irreducible k-points): 2 s on 4 vCPUs (Intel Xeon).", "Together these used 42 vCPU-minutes."]}}